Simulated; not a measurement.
{"formula": "CsPtS2", "space_group": "Cmcm", "property": "magnetic ground state among collinear orders", "method": {"name": "r²SCAN+rVV10", "program": "dft", "known_error": "On insulators without a U in our tests, it told rightly whether a magnet has a net moment or is an antiferromagnet in 124 of 135, missed measured ordered moments by 0.4 μB on average, and gave an order to 9 of 22 that really have none. Its competing phases and elements may have used any of our builds. Put on one zero, their energies agreed within 0.13 meV per atom in nine of ten, but about one magnetic run in fifty ended in another state."}, "notes": ["The moments are spins alone, and a site's is that within a sphere whose radius is about 0.4 of its atom's shortest bond.", "The values with spin–orbit coupling rest on a further run, with no atom moved and the spins started along c. All the others leave it out."], "caution": "Some of these results are doubtful; see the notes after them.", "values": {"magnetic_order": "antiferromagnetic", "kind_of_order_is_decided_in_this_method": true, "net_moment_μB_per_formula_unit": 0.0, "site_moments_μB": {"Pt": [0.21, -0.21], "S": [0.16, -0.16, 0.07, -0.07]}, "with_spin_orbit": {"sizes_of_spin_moments_μB": {"Pt": 0.21, "S": 0.11}}, "without_it_on_the_same_k_points": {"sizes_of_spin_moments_μB": {"Pt": 0.22, "S": 0.12}}, "list_of_orders": [{"order": "the ground state's order (spins opposed in half of the Pt–Pt pairs at 3.47 Å, none at 6.18 Å and all at 7.32 Å)", "energy_meV_per_magnetic_atom": -16.5}, {"order": "spins opposed in half of the Pt–Pt pairs at 3.47 Å, none at 6.18 Å and none at 7.32 Å", "energy_meV_per_magnetic_atom": -15.8}, {"order": "spins opposed in half of the Pt–Pt pairs at 3.47 Å, half at 6.18 Å and 1/4 at 7.32 Å", "energy_meV_per_magnetic_atom": -14.1}, {"order": "spins opposed in half of the Pt–Pt pairs at 3.47 Å, all at 6.18 Å and half at 7.32 Å", "energy_meV_per_magnetic_atom": -12.2}, {"order": "parallel spins", "energy_meV_per_magnetic_atom": 0}]}, "structure": {"cell": {"a": 6.185, "b": 13.271, "c": 6.939}, "sites": [["Cs", "4c", 0, 0.1574, 0.25], ["Pt", "4c", 0, 0.4986, 0.25], ["S", "8f", 0, 0.3861, 0.5018]], "relaxed_in": "r²SCAN+rVV10", "starting_structure": "a calculated one from the Alexandria database"}, "ground_state": {"method": "r²SCAN+rVV10", "program": "dft", "energy_above_hull_meV_per_atom": 151}, "notes_on_the_results": {"notes": ["By their coarse meshes of k-points, the list's energies can be several meV off.", "Spins are opposed in half of the Pt–Pt pairs at 3.47 Å.", "This is the lowest state found from 11 collinear starts. The list's distances and energies, per Pt, are from rougher runs with fewer k-points, on the structure relaxed from parallel spins. With the two compared states relaxed and with the full k-points, this state lies 20 meV per Pt below parallel spins. The list leaves out further states, from +1.6 up.", "In its magnetic order, a distortion strains the crystal by up to 0.3% and shifts atoms by up to 0.03 Å, which is averaged out in the structure that is given.", "In r²SCAN+rVV10, a gap as narrow as this crystal's is often half the real one, or less."]}}